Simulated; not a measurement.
{"reaction": "CoCp(vtms)(CO) → CoCp(vtms) + CO", "what": "Loss of CO from carbonyl(cyclopentadienyl)(vinyltrimethylsilane)cobalt as a neutral molecule, in the gas", "ligands": {"Cp": "cyclopentadienyl", "vtms": "vinyltrimethylsilane", "CO": "carbonyl"}, "about": "Each species is calculated as one uncharged molecule in vacuum, in its lowest form found, whatever its form in a real solid, liquid or vapour. Molecules are chosen to fill series, and some have never been made.", "series": ["Loss of CO from MCp(vtms)(CO) as a neutral molecule, in the gas", "Loss of CO from CoCp(CO)Z (Z neutral) as a neutral molecule, in the gas"], "method": {"program": "The DFT code, in Gaussian basis sets, with all electrons and scalar relativity (X2C).", "structures": "Shapes, conformers and spins were searched with the learned potential OrbMol-v2. The lowest few of each spin were then relaxed in PBE0-D3(BJ), which also gave the harmonic vibrations. That used x2c-TZVPPall on C and H, and the energies' basis on other atoms.", "energies": "Single points on those structures, each with a search for lower electronic states, in x2c-TZVPPall (quadruple zeta from K on) with added diffuse functions, and with no counterpoise correction. Open shells are unrestricted, and so is a singlet where that lowers it. Each species has the spin that is lowest in ωB97M-V, which is the main method. ωB97M(2) is a double hybrid. Its second-order term can fail badly for a partly filled d shell, above all in the first row.", "thermal_terms": "An ideal gas at 1 bar, of rigid rotors with PBE0-D3(BJ)'s unscaled harmonic vibrations. The entropy of modes under about 100 cm⁻¹ is damped by Grimme's formula. Only one conformer counts, so entropies and free energies of floppy molecules are rough. All the methods share these terms, and the spin–orbit shift.", "charges_and_bond_orders": "Intrinsic charges and spin populations come from the DFT code's own form of intrinsic atomic orbitals, and bond orders are Wiberg–Mayer indices in similar orbitals.", "spin_orbit_coupling": "Only degenerate radicals' first-order lowering is counted, from their PBE0 orbitals, or for a free atom from the DFT code's built-in PBE atom."}, "check_against_measurements": "On 25 measured binding enthalpies of neutral ligands (mostly CO on transition metals, and amines and ethers on group 13), ωB97M-V is off by a mean of 13 kJ/mol (12%), and misses the marks that were set beforehand. Its changes between like molecules are 52% off, and 23 of the 27 clear ones have the right sign. The other methods' mean errors are PBE0-D3(BJ) 14% (a miss), r²SCAN-D4 17% (a miss), ωB97M(2) 27% (a miss), CCSD(T) 9.9% on 18. CCSD(T)'s leaves out 2 cases with a free Cu atom or opposed spins, withheld by a rule made after this check showed that such values can be far off.", "check_of_the_search": "Of 139 random reactions that were searched again, with 2.5 times the effort and other random starts, 0 of 263 species and 2 of 32 saddles came out over 4 kJ/mol lower. The largest fall in a barrier was 41 kJ/mol (13%). The reaction enthalpies moved by a mean of 0.1 kJ/mol (0.04%). That leaves out 1 whose repeat hadn't ended.", "doubts": ["Some of these results are doubtful; see the notes after them."], "products_less_reactants": {"enthalpy_at_298_K_kJ_per_mol": {"ωB97M-V": 74.5, "PBE0-D3(BJ)": 100.2, "r²SCAN-D4": 166.0, "ωB97M(2)": 281.8}, "agreement": "The 4 values agree on its sign. They span 207 kJ/mol, or 278% of ωB97M-V's.", "no_value": {"CCSD(T)": "A run failed, or lacked memory."}, "its_parts_kJ_per_mol": {"ωB97M-V electronic energy": 85.8, "spin–orbit shift": 0.0, "PBE0-D3(BJ) zero-point energy": -16.0, "heating to 298 K": 4.8}, "PBE0-D3(BJ)_entropy_at_298_K_J_per_mol_K": 179, "ωB97M-V_Gibbs_energy_at_1_bar_kJ_per_mol": {"298 K": 21, "500 K": -15, "700 K": -52}, "D3(BJ)_dispersion's_part_of_PBE0's_value_kJ_per_mol": 13.8}, "the_broken_bond_in_PBE0-D3(BJ)": {"ligand": "CO", "distances_Å": {"Co–C": 1.719}, "bond_order": 0.97, "relaxed_force_constant_N_per_m": 334, "ligand's_intrinsic_charge_e": -0.13, "ligand's_Bader_charge_e": -0.2, "electronic_energy_to_part_the_unrelaxed_fragments_kJ_per_mol": 151, "their_relaxation_afterwards_kJ_per_mol": {"the rest": -37, "the ligand": -3}}, "ceilings_on_the_rate": {"method": "A rough ceiling, as no path was searched: the equilibrium constant, times the rate at which the two products would rejoin if every collision of hard spheres 5 Å across did so, and at most kT/h. A barrier to rejoining, a change of spin or the need to line up makes the real rate lower, perhaps by powers of ten. It's the forward rate alone, in the high-pressure limit, so a small molecule at a reactor's pressure can be far slower, and a surface far faster. The rates aren't checked against measurements, and an error of 10 kJ/mol changes one 8-fold at 300 °C. The methods share their entropies, whose error can be tenfold too, and isn't in the spread.", "200 °C": {"log10_of_the_rate_per_s": {"ωB97M-V": 11.0, "PBE0-D3(BJ)": 8.2, "r²SCAN-D4": 0.9, "ωB97M(2)": -11.8}, "spread_across_methods_in_powers_of_ten": 22.9, "in_ωB97M-V": {"set_by": "the products' parting", "ΔH_kJ_per_mol": 75, "log10_of_the_prefactor_of_exp(−ΔH/RT)_per_s": 19.3}}, "300 °C": {"log10_of_the_rate_per_s": {"ωB97M-V": 12.5, "PBE0-D3(BJ)": 10.1, "r²SCAN-D4": 4.1, "ωB97M(2)": -6.4}, "spread_across_methods_in_powers_of_ten": 18.9, "in_ωB97M-V": {"set_by": "the products' parting", "ΔH_kJ_per_mol": 74, "log10_of_the_prefactor_of_exp(−ΔH/RT)_per_s": 19.2}}, "400 °C": {"log10_of_the_rate_per_s": {"ωB97M-V": 13.1, "PBE0-D3(BJ)": 11.5, "r²SCAN-D4": 6.3, "ωB97M(2)": -2.6}, "spread_across_methods_in_powers_of_ten": 15.8, "at the cap that kT/h sets": ["ωB97M-V"]}}, "species": [{"species": "CoCp(vtms)(CO)", "name": "carbonyl(cyclopentadienyl)(vinyltrimethylsilane)cobalt", "formula": "C11H17CoOSi", "spin": "singlet", "spins_tried": ["singlet", "triplet"], "starts_relaxed": {"by the learned potential": 66, "by DFT, until clearly higher": 4}, "in_PBE0-D3(BJ)": {"bonds_to_the_centre": [{"ligand": "Cp", "count": 1, "binds": "by 5 of its 5 possible donor atoms", "distances_Å": {"Co–C": [2.056, 2.068, 2.07, 2.09, 2.095]}, "sum_of_those_bonds'_orders": 1.11, "ligand's_intrinsic_charge_e": -0.39}, {"ligand": "vtms", "count": 1, "binds": "by 2 of its 2 possible donor atoms", "distances_Å": {"Co–C": [1.993, 2.014]}, "sum_of_those_bonds'_orders": 1.0, "ligand's_intrinsic_charge_e": -0.25}, {"ligand": "CO", "count": 1, "distances_Å": {"Co–C": 1.719}, "bond_order": 0.97, "relaxed_force_constant_N_per_m": 334, "ligand's_intrinsic_charge_e": -0.13}], "angles_degrees": {"C–Co–Cp": [130], "C–Co–vtms": [96], "Cp–Co–vtms": [134]}, "centre's_charge_e": {"intrinsic": 0.77, "Bader": 0.64}, "dipole_moment_D": 1.76, "highest_filled_level_eV": -5.85, "orbital_gap_eV": 5.13, "zero_point_energy_kJ_per_mol": 655.0, "entropy_at_298_K_J_per_mol_K": 548, "strongest_harmonic_infrared_bands_[cm⁻¹,km/mol]": [[831, 79], [854, 112], [868, 186], [1269, 79], [2087, 753]], "atoms_Å": "Co 0.000 0.000 0.000; C -0.173 1.414 1.537; C -0.465 1.983 0.280; C 0.700 1.869 -0.551; C 1.694 1.210 0.192; C 1.145 0.900 1.469; H -0.847 1.336 2.375; H -1.400 2.436 -0.011; H 0.786 2.217 -1.568; H 2.680 0.945 -0.156; H 1.649 0.356 2.252; C -0.271 -1.779 0.857; C 0.893 -1.804 0.060; Si 1.136 -2.762 -1.524; C -0.442 -3.630 -2.045; C 1.753 -1.648 -2.900; C 2.448 -4.065 -1.184; H -1.170 -2.288 0.528; H -0.200 -1.676 1.935; H 1.827 -1.638 0.597; H -1.246 -2.940 -2.299; H -0.245 -4.246 -2.926; H -0.799 -4.293 -1.253; H 0.998 -0.912 -3.182; H 2.012 -2.229 -3.788; H 2.646 -1.104 -2.583; H 3.391 -3.603 -0.881; H 2.644 -4.669 -2.073; H 2.133 -4.737 -0.383; C -1.169 -0.323 -1.218; O -1.981 -0.479 -2.010"}}, {"species": "CoCp(vtms)", "name": "(cyclopentadienyl)(vinyltrimethylsilane)cobalt", "formula": "C10H17CoSi", "spin": "triplet", "⟨S²⟩_in_ωB97M-V": 2.062, "spins_tried": ["singlet", "triplet"], "electronic_energies_of_other_low_spins_over_this_one_kJ_per_mol": {"broken-symmetry singlet (a mixture of spins, with ⟨S²⟩ = 0.87 in ωB97M-V)": {"ωB97M-V": 55.6, "PBE0-D3(BJ)": 49.8, "r²SCAN-D4": 38.2, "ωB97M(2)": 12.5}}, "starts_relaxed": {"by the learned potential": 106, "by DFT, until clearly higher": 2}, "in_PBE0-D3(BJ)": {"bonds_to_the_centre": [{"ligand": "Cp", "count": 1, "binds": "by 5 of its 5 possible donor atoms", "distances_Å": {"Co–C": [2.119, 2.158, 2.168, 2.252, 2.261]}, "sum_of_those_bonds'_orders": 0.78, "ligand's_intrinsic_charge_e": -0.67}, {"ligand": "vtms", "count": 1, "binds": "by 2 of its 2 possible donor atoms", "distances_Å": {"Co–C": [1.976, 1.994]}, "sum_of_those_bonds'_orders": 1.0, "ligand's_intrinsic_charge_e": -0.35}], "angles_degrees": {"Cp–Co–vtms": [154]}, "centre's_charge_e": {"intrinsic": 1.01, "Bader": 0.77}, "centre's_intrinsic_spin_population": 2.04, "dipole_moment_D": 0.83, "highest_filled_level_eV": -5.8, "orbital_gap_eV": 4.69, "zero_point_energy_kJ_per_mol": 625.6, "entropy_at_298_K_J_per_mol_K": 529, "strongest_harmonic_infrared_bands_[cm⁻¹,km/mol]": [[795, 71], [852, 97], [863, 185], [1268, 79], [1334, 88]], "atoms_Å": "Co 0.000 0.000 0.000; C -1.298 -1.727 0.176; C 0.068 -2.093 0.321; C 0.717 -1.820 -0.914; C -0.250 -1.311 -1.814; C -1.490 -1.257 -1.144; H -2.063 -1.819 0.932; H 0.521 -2.533 1.196; H 1.758 -1.995 -1.136; H -0.064 -1.000 -2.831; H -2.421 -0.905 -1.560; C 0.734 1.776 -0.459; C -0.442 1.920 0.308; Si -2.074 2.536 -0.353; C -3.495 1.618 0.454; C -2.240 4.360 0.063; C -2.119 2.337 -2.216; H 1.713 1.869 0.009; H 0.731 1.962 -1.528; H -0.289 2.056 1.383; H -3.439 1.703 1.543; H -3.480 0.557 0.203; H -4.456 2.032 0.138; H -2.216 4.521 1.144; H -1.424 4.937 -0.378; H -3.183 4.766 -0.313; H -3.090 2.647 -2.608; H -1.946 1.303 -2.517; H -1.358 2.958 -2.694"}}, {"species": "CO", "name": "carbon monoxide", "formula": "CO", "smiles": "[C-]#[O+]", "spin": "singlet"}], "notes_on_the_results": {"doubts": ["Without the double hybrid the functionals' values of the reaction energy still span 91 kJ/mol, and no CCSD(T) decides between them.", "The reaction energy by ωB97M(2) lies 116 kJ/mol outside the range of ωB97M-V, PBE0-D3(BJ) and r²SCAN-D4. Either side may be wrong, as where one determinant describes a species badly."]}, "run_times": ["search over shapes, conformers and spins, with the learned potential OrbMol-v2, 3 runs (2 to 31 atoms): 11 to 639 s each on 4 vCPUs (AMD EPYC, Intel Xeon).", "PBE0-D3(BJ) relaxations and vibrations, in the DFT code, 2 runs (29 to 31 atoms): 1,478 to 1,889 s each on 16 vCPUs (AMD EPYC).", "single points in four functionals, with PBE0's charges and bond orders, in the DFT code, 3 runs (29 to 31 atoms): 646 to 854 s each on 16 vCPUs (AMD EPYC).", "PBE0-D3(BJ) relaxations and vibrations, in the DFT code (2 atoms): 6 s on 4 vCPUs (AMD EPYC).", "single points in four functionals, with PBE0's charges and bond orders, in the DFT code (2 atoms): 9 s on 4 vCPUs (AMD EPYC).", "CCSD(T) in a triple-zeta basis, and MP2 in a quadruple-zeta one, in the DFT code (31 atoms): 127 s on one H200.", "CCSD(T), not tried on CPUs once it had given no value on a GPU: 2 s on 4 vCPUs (AMD EPYC).", "CCSD(T) in a triple-zeta basis, and MP2 in a quadruple-zeta one, in the DFT code (2 atoms): 3 s on 4 vCPUs (AMD EPYC).", "PBE0-D3(BJ) single points of the two unrelaxed fragments, in the DFT code (29 atoms): 86 s on 8 vCPUs (AMD EPYC)."]}